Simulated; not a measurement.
{"formula": "TiRh2", "space_group": "Pnma", "property": "plasma frequency and Fermi velocity", "method": {"name": "r²SCAN", "program": "The DFT code and BoltzTraP2 26.3.1", "known_error": "In our tests on 28 metals, its plasma frequencies missed the measured ones by 13% in the median and were mostly too high, most of all in the magnets Fe and FeSn, at 1.7 and 2.6 times the measured."}, "notes": ["BoltzTraP2 interpolated the bands from 3627 irreducible k-points. The sums over the Fermi surface are at 300 K, without spin–orbit coupling. The plasma frequency is Drude's, unscreened. All electrons are taken to have one mean free path λ, which isn't calculated. Correlations that make electrons heavier are left out."], "structure": {"cell": {"a": 5.28, "b": 4.132, "c": 7.831}, "sites": [["Ti", "4c", 0.1858, 0.25, 0.1056], ["Rh", "4c", 0.0438, 0.25, 0.7817], ["Rh", "4c", 0.1678, 0.25, 0.4372]], "relaxed_in": "r²SCAN", "starting_structure": "a calculated one from the Open Quantum Materials Database"}, "values": {"plasma_frequency_eV": 2.21, "rms_fermi_velocity_1e5_m_per_s": 2.34, "resistivity_times_mean_free_path_1e-16_ohm_m2": 26.7, "lowest_plasma_frequency_eV": 2.0, "highest_plasma_frequency_eV": 2.37, "resistivity_times_mean_free_path_along_best_axis_1e-16_ohm_m2": 23.3, "resistivity_times_mean_free_path_along_worst_axis_1e-16_ohm_m2": 31.3}, "ground_state": {"method": "r²SCAN", "program": "dft", "energy_above_hull_meV_per_atom": 0, "magnetic_order": "none"}, "notes_on_the_results": {"notes": ["The plasma frequency is 2.37 eV along b, 2.23 along a and 2.00 along c, with a root mean square of 2.21. On their own k-mesh, these sums have 0.49 states per eV and atom at the Fermi level.", "The resistivity times λ is 23.3 × 10⁻¹⁶ Ω m² along b, 26.8 along a and 31.3 along c, with a harmonic mean of 26.7."]}, "run_times": {"this_property": ["r²SCAN single point with band energies, 13 runs (12 atoms, 280 k-points): from 11 s (bands at 90 k-points) to 28 s (bands at 906 k-points) on 16 vCPUs (AMD EPYC), summing to 4.9 min.", "BoltzTraP2, band interpolation and Boltzmann transport, 4 runs (12 atoms, 8 bands): from 3 s (90 irreducible k-points) to 10 s (1,368 irreducible k-points) on 4 vCPUs, summing to 22 s.", "BoltzTraP2, band interpolation and Boltzmann transport (12 atoms, 8 bands, 3,627 irreducible k-points): 39 s on 32 vCPUs (Intel Xeon).", "Together these used 1.7 vCPU-hours."]}}